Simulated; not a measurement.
{"subject": "InGaZnO₄ with Sn on 25% of the In sites (3.1×10²¹ cm⁻³)", "series": ["Dopants on 25% of the In sites of InGaZnO₄ (3.1×10²¹ cm⁻³)", "Sn on In in InGaZnO₄"], "host": {"name": "InGaZnO₄", "space_group": "R3m", "conventional_vectors_ang": {"a": [-1.655, 2.867, 0.0], "b": [3.311, 0.0, 0.0], "c": [0.0, 0.0, -25.765]}, "about": "Its lattice was relaxed beforehand in our DFT code, with r²SCAN. It's a crystal with its Ga and Zn in separate layers. Real IGZO has those mixed, and in transistors is mostly amorphous.", "conduction_edge_at": "Γ", "valence_edge_at": "0.33 of the way from Γ to Z"}, "cell": {"about": "One neutral dopant in a periodic cell with the undoped lattice, so the dopants form an ordered array, all of them substitutional, with no pairs, clusters or compensating defects. It doesn't show whether so much can be dissolved, or how much of it would be active in a real sample. In particular, one neutral dopant can't form a negative DX centre by taking another's electron.", "formula": "Zn4In3Ga4O16Sn", "nearest_dopants_apart_ang": 6.6, "vectors_ang": [[-3.311, 5.734, 0.0], [6.621, 0.0, 0.0], [0.0, -3.823, -8.588]]}, "structure": {"method": "r²SCAN in VASP 6.6.1 (our patched build), on a k-mesh of 4×4×4, shifted off Γ, with our own optimiser. PBEsol first relaxed 6 starts with no symmetry in a cell of 63 atoms: the dopant on its site, with its neighbours moved out or in, with a bond broken in either of two ways, and shaken. r²SCAN then relaxed the lowest few there, each with the symmetry that it nearly had, and the best once more with no symmetry and a bond stretched. The lowest, and up to three others that might be lower at this concentration, were then relaxed in this cell. A form with less symmetry is taken only if it's lower by about 0.03 eV. In r²SCAN, a dopant whose valence differs from the replaced atom's began with a moment, and unless one is given lost it, or was lower without it. A hybrid's own relaxation, which wasn't run, might trap a carrier that this leaves free.", "site": "In site, beside 6 O", "point_group": "3m", "keeps_the_site's_symmetry": true, "dopant's_move_ang": 0.01, "bonds_ang": ["O 2.114", "O 2.114", "O 2.114", "O 2.119", "O 2.119", "O 2.119"], "the_replaced_atom's_bonds_ang": ["O 2.185", "O 2.185", "O 2.185", "O 2.191", "O 2.191", "O 2.191"], "atoms_near_the_dopant_ang": ["Sn 0.000 0.000 0.000", "O 0.000 -1.839 1.043", "O 1.593 0.919 1.043", "O -1.593 0.920 1.043", "O 1.586 -0.916 -1.067", "O -1.586 -0.916 -1.067", "O 0.000 1.831 -1.067", "O 0.000 0.000 -3.095"]}, "lattice_strain": {"method": "r²SCAN in VASP 6.6.1 (our patched build): the doped cell's stress, less the undoped cell's and corrected for the plane waves' cutoff and the forces left on its atoms, over the host's stiffness. This is the strain that would free the cell, to first order, averaged over the dopant's orientations. It includes the free carriers' own effect. The bands below are at the undoped lattice, and the gap's further change is the undoped host's under this strain, in r²SCAN.", "known_error": "Against measured lattices, for 17 dopants in Si, Ge, diamond, GaAs, GaSb and two oxides, the median error in the strain over the dopants' density was 0.25 Å³, or 9%, with every sign right, which passed our check. In those oxides, Nb's in SrTiO₃ was 1% too large, and Sn's in In₂O₃ 37% too small. It has no layered host.", "mean_linear_strain_percent": 0.341, "by_axis_percent": {"across c": 0.24, "along c": 0.542}, "linear_strain_over_the_dopants'_density_ang3": 1.11, "gap's_further_change_eV": -0.045}, "bands": {"method": "Each method is a self-consistent run in VASP 6.6.1 (our patched build) on the structure above, with a Gaussian smearing of 0.08 eV and no spin–orbit coupling. Our own script unfolds its orbitals by projecting them on the host's Bloch states. A doped cell's band edge is where most of the weight of the host's edge state has gone, so the dopant's own states may lie in the gap beyond it. Where the dopant splits degenerate states, an edge or valley is the mean of those that fold onto one k-point of the cell. Changes are from the same cell with no dopant, and an edge's own shift is against the mean potential at the cores of the host's atoms beyond the dopant's neighbours. A share on an atom is that of the weight within all the atoms' spheres. Carriers count as free where over half of their orbital (or 35%, if that gives a whole number of them) lies on the host's few states nearest the edge, or nearly all on its nearest dozen, and the edge itself holds some. Two filled orbitals that share one such state evenly count as one. The plane waves reach 430 eV, with the PAW files Ga_d_GW, In_d_GW, O_GW, Sn_d and Zn_GW. The undoped host's Fermi surface for that many carriers comes from fine k-meshes of its primitive cell, in the same method, at 0 K, and gives the rigid bands' values. The unfolded band's shift and slope at 2 pairs of k-points then give the values with the dopant, and those with the same carriers in a uniform background in its place. Those points lie away from the array's Bragg planes, on HSE06's surface for the nearest of 0.5, 1, 2 or 3 carriers in the cell. An ordered array also slows an orbital just by mixing in the host's states that it folds nearby, as a random alloy wouldn't. So the slope is divided by that which the same mixture of up to 14 of the nearest would have in the rigid bands. The Fermi level and the edges keep the array's repulsion between those states, except among nearly level ones, whose mean is taken. The optical mass is ne²/ε₀ωp², with ωp unscreened, so a measured plasma edge lies lower by about √ε∞. It has no enhancement by phonons. None of these functionals has the carriers' dynamical screening, which narrows a real doped crystal's gap, and only the hybrid has part of their exchange. The absorption edge is the lowest vertical transition that the carriers don't block, whether or not it's allowed, with no excitons or band tails. The band that holds no carriers is taken to shift as its edge does. The array folds host states near the conduction edge onto each other, and the dopant's self-consistent potential mixes them. The scattering potential is the root-mean-square matrix element between those that first become nearly level, about 2.69 eV from the edge and 1.12 Å⁻¹ apart, times the cell's volume. Where a second band is nearly level at the same wavevector, the mean includes the element with it too, which may be zero by symmetry. In the Born approximation the rate of scattering between them goes as its square. It isn't a mobility, and says nothing of scattering between other states. It's left out where the dopant mixes them strongly with further levels.", "known_error": "The masses missed our check against measured plasma energies: for 10 pairs of host and dopant, HSE06's median error was 32%, and the meta-GGAs' 19 to 34%. In HSE06, Mo in In₂O₃ got no mass, and counts as a miss. P in Ge was within 1%, Sn in In₂O₃ about 10% too light, C in GaAs 45% too heavy, and Nb in SrTiO₃ 65% too light. Two labs' masses for Al in ZnO themselves differ by a factor of 1.8. The rise of the absorption edge, or of the Fermi level over the valence edge, missed our check: for 10 donors in oxides and GaN, HSE06's was always above the measured one, by a median of 0.24 eV, or 82%, and the meta-GGAs' by 0.23 to 0.29 eV. It had the right order in 39 of the 41 pairs of one lab's samples that differ by over 0.05 eV. The gap's narrowing by carriers missed our check: for Si in β-Ga₂O₃ and Zn in GaAs, HSE06 gave only about 12% of that inferred from measurements, and the meta-GGAs about 5%. In our tests on F in ZnO and Al in Si, a cutoff of 620 eV with finer grids moved the meta-GGAs' change of gap, Fermi level and mass by at most 1%. For Al in 54 atoms of Si, a finer k-mesh moved HSE06's by 3%, 1% and under 1%. The array's shape matters. For 147 dopants in two shapes of cell, scaled to one concentration, r²SCAN's change of gap differed by a median of 0.012 eV (28% of it), and for one in ten by over 0.04 eV, or more than its own size. Between two shapes of cell, for 120 donors and acceptors in r²SCAN, the dopant's effect on the Fermi level differed by a median of 0.006 eV (2% of its depth), and for one in ten by over 0.04 eV (9%). Its effect on the mass differed by under 4% of the mass for nine in ten. ", "HSE06, a screened hybrid": {"k_mesh": "3×3×3, through Γ", "spin": "It was run without spin.", "outcome": "Each dopant gives 1 free electron to the host's conduction band, or 3.1×10²¹ cm⁻³.", "undoped_gap_eV": 2.996, "gap_change_eV": -0.549, "conduction_edge": {"shift_eV": -0.544, "weight_kept_percent": 96, "on_the_dopant_percent": 9.9}, "valence_edge": {"shift_eV": 0.006, "weight_kept_percent": 100, "on_the_dopant_percent": 0.1}, "free_electrons": {"with_the_dopant": {"fermi_level_above_the_conduction_edge_eV": 2.1, "fermi_level_above_the_valence_edge_eV": 4.546, "absorption_edge's_rise_eV": 1.552, "optical_mass_in_electron_masses": 0.605, "unscreened_plasma_energy_eV": 2.64}, "undoped_in_a_uniform_background": {"gap_change_eV": -0.244, "fermi_level_above_the_conduction_edge_eV": 2.116, "absorption_edge's_rise_eV": 1.874, "optical_mass_in_electron_masses": 0.607, "unscreened_plasma_energy_eV": 2.64}, "undoped_with_rigid_bands": {"fermi_level_above_the_conduction_edge_eV": 2.006, "absorption_edge's_rise_eV": 2.008, "optical_mass_in_electron_masses": 0.634, "optical_mass_by_axis": {"across c": 0.532}, "unscreened_plasma_energy_eV": 2.58, "states_at_the_fermi_level_per_eV_cm3": 3.2e+21}}, "band_at_the_fermi_surface": {"slope_over_the_undoped_band's": 1.05, "at_each_pair_of_k_points": [1.05, 1.04], "with_only_the_seven_nearest_put_down_to_the_array": 1.04, "with_the_array's_own_slowing": 1.01, "weight_kept_percent": 93, "on_the_dopant_percent": 11.0, "mostly_in_its_shell": "s", "on_the_replaced_atom_when_undoped_percent": 5.7}, "scattering_potential_for_electrons_eV_ang3": 38.0, "notes": ["The dopant's effect on the Fermi level's depth is uncertain, as another method's note shows."]}, "r²SCAN, a meta-GGA": {"k_mesh": "6×6×6, shifted off Γ", "spin": "It was run without spin.", "outcome": "Each dopant gives 1 free electron to the host's conduction band, or 3.1×10²¹ cm⁻³.", "undoped_gap_eV": 1.748, "gap_change_eV": -0.299, "conduction_edge": {"shift_eV": -0.281, "weight_kept_percent": 96, "on_the_dopant_percent": 8.5}, "valence_edge": {"shift_eV": 0.018, "weight_kept_percent": 99, "on_the_dopant_percent": 0.0}, "free_electrons": {"with_the_dopant": {"fermi_level_above_the_conduction_edge_eV": 1.986, "fermi_level_above_the_valence_edge_eV": 3.436, "absorption_edge's_rise_eV": 1.689, "optical_mass_in_electron_masses": 0.655, "unscreened_plasma_energy_eV": 2.54}, "undoped_in_a_uniform_background": {"gap_change_eV": -0.003, "fermi_level_above_the_conduction_edge_eV": 1.997, "absorption_edge's_rise_eV": 1.996, "optical_mass_in_electron_masses": 0.653, "unscreened_plasma_energy_eV": 2.55}, "undoped_with_rigid_bands": {"fermi_level_above_the_conduction_edge_eV": 1.979, "absorption_edge's_rise_eV": 1.981, "optical_mass_in_electron_masses": 0.655, "optical_mass_by_axis": {"across c": 0.56}, "unscreened_plasma_energy_eV": 2.54, "states_at_the_fermi_level_per_eV_cm3": 3.4e+21}}, "band_at_the_fermi_surface": {"slope_over_the_undoped_band's": 1.0, "at_each_pair_of_k_points": [1.0, 1.0], "with_only_the_seven_nearest_put_down_to_the_array": 1.0, "with_the_array's_own_slowing": 0.98, "weight_kept_percent": 94, "on_the_dopant_percent": 9.2, "mostly_in_its_shell": "s", "on_the_replaced_atom_when_undoped_percent": 6.0}, "scattering_potential_for_electrons_eV_ang3": 32.0, "notes": ["The dopant's effect on the Fermi level's depth is uncertain, as another method's note shows."]}, "TASK, a meta-GGA made for band gaps": {"k_mesh": "6×6×6, shifted off Γ", "spin": "It was run without spin.", "outcome": "Each dopant gives 1 free electron to the host's conduction band, or 3.1×10²¹ cm⁻³.", "undoped_gap_eV": 2.669, "gap_change_eV": -0.39, "conduction_edge": {"shift_eV": -0.379, "weight_kept_percent": 95, "on_the_dopant_percent": 9.8}, "valence_edge": {"shift_eV": 0.01, "weight_kept_percent": 99, "on_the_dopant_percent": 0.0}, "free_electrons": {"with_the_dopant": {"fermi_level_above_the_conduction_edge_eV": 1.893, "fermi_level_above_the_valence_edge_eV": 4.173, "absorption_edge's_rise_eV": 1.506, "optical_mass_in_electron_masses": 0.652, "unscreened_plasma_energy_eV": 2.55}, "undoped_in_a_uniform_background": {"gap_change_eV": -0.074, "fermi_level_above_the_conduction_edge_eV": 1.933, "absorption_edge's_rise_eV": 1.862, "optical_mass_in_electron_masses": 0.646, "unscreened_plasma_energy_eV": 2.56}, "undoped_with_rigid_bands": {"fermi_level_above_the_conduction_edge_eV": 1.899, "absorption_edge's_rise_eV": 1.901, "optical_mass_in_electron_masses": 0.652, "optical_mass_by_axis": {"across c": 0.548}, "unscreened_plasma_energy_eV": 2.55, "states_at_the_fermi_level_per_eV_cm3": 3.3e+21}}, "band_at_the_fermi_surface": {"slope_over_the_undoped_band's": 1.0, "at_each_pair_of_k_points": [1.0, 1.0], "with_only_the_seven_nearest_put_down_to_the_array": 0.99, "with_the_array's_own_slowing": 0.95, "weight_kept_percent": 90, "on_the_dopant_percent": 12.0, "mostly_in_its_shell": "s", "on_the_replaced_atom_when_undoped_percent": 5.8}, "scattering_potential_for_electrons_eV_ang3": 52.0, "notes": ["The dopant's effect on the Fermi level's depth is uncertain. Against the uniform background it's -0.04 eV by the sampled k-points, but -0.01 eV by the two cells' own k-meshes, of a depth of 1.89 eV."]}, "LAK, a meta-GGA made for gaps and bonding": {"k_mesh": "6×6×6, shifted off Γ", "spin": "It was run without spin.", "outcome": "Each dopant gives 1 free electron to the host's conduction band, or 3.1×10²¹ cm⁻³.", "undoped_gap_eV": 1.981, "gap_change_eV": -0.278, "conduction_edge": {"shift_eV": -0.259, "weight_kept_percent": 97, "on_the_dopant_percent": 9.2}, "valence_edge": {"shift_eV": 0.019, "weight_kept_percent": 99, "on_the_dopant_percent": 0.0}, "free_electrons": {"with_the_dopant": {"fermi_level_above_the_conduction_edge_eV": 1.955, "fermi_level_above_the_valence_edge_eV": 3.658, "absorption_edge's_rise_eV": 1.679, "optical_mass_in_electron_masses": 0.641, "unscreened_plasma_energy_eV": 2.57}, "undoped_in_a_uniform_background": {"gap_change_eV": 0.034, "fermi_level_above_the_conduction_edge_eV": 1.961, "absorption_edge's_rise_eV": 1.998, "optical_mass_in_electron_masses": 0.641, "unscreened_plasma_energy_eV": 2.57}, "undoped_with_rigid_bands": {"fermi_level_above_the_conduction_edge_eV": 1.952, "absorption_edge's_rise_eV": 1.954, "optical_mass_in_electron_masses": 0.642, "optical_mass_by_axis": {"across c": 0.554}, "unscreened_plasma_energy_eV": 2.57, "states_at_the_fermi_level_per_eV_cm3": 3.4e+21}}, "band_at_the_fermi_surface": {"slope_over_the_undoped_band's": 1.0, "at_each_pair_of_k_points": [1.0, 1.0], "with_only_the_seven_nearest_put_down_to_the_array": 1.0, "with_the_array's_own_slowing": 0.98, "weight_kept_percent": 95, "on_the_dopant_percent": 9.6, "mostly_in_its_shell": "s", "on_the_replaced_atom_when_undoped_percent": 5.9}, "scattering_potential_for_electrons_eV_ang3": 29.0, "notes": ["The dopant's effect on the Fermi level's depth is uncertain, as another method's note shows."]}}, "run_times": ["PBEsol relaxation of a doped cell in VASP, 6 runs (63 atoms): 198 to 525 s each on 8 vCPUs (AMD EPYC).", "r²SCAN relaxation of a doped cell in VASP, 3 runs (63 atoms): 1,408 to 2,953 s each on 32 vCPUs (AMD EPYC).", "r²SCAN relaxation of a doped cell in VASP (28 atoms): 1,027 s on 8 vCPUs (AMD EPYC).", "r²SCAN bands of the doped cell in VASP (28 atoms): 880 s on 16 vCPUs (AMD EPYC).", "r²SCAN stress of the doped cell in VASP (28 atoms): 547 s on 16 vCPUs (AMD EPYC).", "r²SCAN stress of the undoped cell in VASP (28 atoms): 1,023 s on 16 vCPUs (AMD EPYC).", "r²SCAN bands of the undoped cell in VASP (28 atoms): 681 s on 16 vCPUs (AMD EPYC).", "r²SCAN bands of the undoped cell with carriers in a uniform background in VASP (28 atoms): 618 s on 16 vCPUs (AMD EPYC).", "TASK bands of the doped cell in VASP (28 atoms): 838 s on 16 vCPUs (AMD EPYC).", "TASK bands of the undoped cell in VASP (28 atoms): 800 s on 16 vCPUs (Intel Xeon).", "TASK bands of the undoped cell with carriers in a uniform background in VASP (28 atoms): 610 s on 16 vCPUs (AMD EPYC).", "LAK bands of the doped cell in VASP (28 atoms): 899 s on 16 vCPUs (AMD EPYC).", "LAK bands of the undoped cell in VASP (28 atoms): 643 s on 16 vCPUs (AMD EPYC).", "LAK bands of the undoped cell with carriers in a uniform background in VASP (28 atoms): 654 s on 16 vCPUs (AMD EPYC).", "HSE06 bands of the doped cell in VASP (28 atoms): 1,928 s on 32 vCPUs (AMD EPYC).", "HSE06 bands of the undoped cell in VASP (28 atoms): 2,366 s on 32 vCPUs (AMD EPYC).", "HSE06 bands of the undoped cell with carriers in a uniform background in VASP (28 atoms): 2,464 s on 32 vCPUs (AMD EPYC)."]}